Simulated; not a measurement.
{"formula": "CaNi2P2", "space_group": "P4/nmm", "property": "band gap", "method": {"name": "HSE06, without phonons or spin–orbit coupling", "program": "dft", "known_error": "In our tests HSE06 closed several narrow gaps, of up to 0.3 eV, and an optical one of 0.75 eV. A zero can also be false where the real crystal has a lower symmetry."}, "caution": "The crystal's structure or ground state is in some doubt; see the notes after the results.", "values": {"band_gap_eV": 0.0}, "structure": {"origin_choice": 2, "cell": {"a": 3.945, "c": 9.204}, "sites": [["Ca", "2c", 0.25, 0.25, 0.2521], ["Ni", "2a", 0.75, 0.25, 0], ["Ni", "2c", 0.25, 0.25, 0.618], ["P", "2b", 0.75, 0.25, 0.5], ["P", "2c", 0.25, 0.25, 0.8686]], "relaxed_in": "r²SCAN", "starting_structure": "a calculated one from the Alexandria database"}, "ground_state": {"method": "r²SCAN", "program": "dft", "energy_above_hull_meV_per_atom": 53, "band_gap_eV": 0.0, "magnetic_order": "none"}, "notes_on_the_results": {"notes": ["The remaining notes are on the crystal's structure and ground state.", "The crystal lies 53 meV per atom above another structure of this formula, one from the Materials Project in space group I4/mmm."]}, "run_times": {"this_property": ["HSE06 single point with band energies (10 atoms, 147 k-points, bands at 6 k-points): 37 s on 16 vCPUs (Intel Xeon)."]}}